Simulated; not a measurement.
{"formula": "SnTe", "space_group": "Pnma", "property": "point defect", "of": {"defect": "Co on Sn's site"}, "method": {"name": "r²SCAN+rVV10 supercell at one k-point, searched from several starting structures in PBEsol, corrected for its size, and set against HSE06's band edges", "program": "VASP 6.6.1, with our DFT code for the band edges and the permittivity, and pydefect 0.10.1 for the correction", "known_error": "Twenty-nine levels of Ti to Cu, nearly all in tetrahedral semiconductors, were 0.2 eV from measured ones on average, but both in gaps of over 3.5 eV were 0.8 too high; formation energies were 0.5 eV off for Schottky and Frenkel pairs, nearly all in halides, and a like calculation of neutral oxygen vacancies was 0.8 eV off."}, "notes": ["Charges from +3 to −3 were calculated, in a supercell of 48 atoms whose images lie 9.5 Å apart. There, at one mean-value k-point, away from Γ, VASP relaxed 45 defect structures with PBEsol, and then, with r²SCAN+rVV10, the best at each charge that the defect held. A relaxation stops, often at its first step in the second functional, once it is predicted to gain under 4 meV more in the first or 8 meV in the second, and that gain is counted. One that runs out of steps may have up to 50 meV left. The size correction (after Kumagai and Oba) uses a static permittivity of 26 to 54 by axis.", "Where Co has a partly filled d or f shell, its levels are less sure, since r²SCAN misplaces such a shell.", "Only the nearest neighbours are listed, so longer bonds may be left out."], "caution": "The crystal's structure or ground state is in some doubt; see the notes after the results.", "structure": {"cell": {"a": 12.256, "b": 4.429, "c": 4.748}, "sites": [["Sn", "4c", 0.12, 0.25, 0.0922], ["Te", "4c", 0.358, 0.25, 0.0112]], "relaxed_in": "r²SCAN+rVV10", "starting_structure": "a calculated one from the Open Quantum Materials Database"}, "values": {"host_band_gap_eV": 0.47, "stable_charges": [0, -1], "transition_levels": [{"charges": "0/-1", "above_valence_band_eV": 0.29, "below_conduction_band_eV": 0.17}], "formation_energy_with_fermi_level_at_valence_band_top_eV": {"+1": 1.61, "0": 1.43, "-1": 1.72, "-2": 2.53, "-3": 3.26}, "formation_energy_with_fermi_level_in_mid_gap_eV": 1.43, "growth_for_these_energies": {"favours_the_defect": "most", "chemical_potentials_from_elements_at_0_K_eV": {"Co": -0.14, "Sn": -0.33}, "in_equilibrium_with": ["solid Co₂Sn₃Te₃ from the Materials Project", "solid CoTe₂ from the Materials Project"]}, "unpaired_electrons": {"0": 3, "-1": 2}, "capture_of_a_carrier": {"charge_before": -1, "captures": "hole", "zero_phonon_line_eV": 0.29, "relaxation_energy_eV": 0.13, "mean_phonon_energy_meV": 10, "huang_rhys_factor": null, "classical_barrier_to_nonradiative_capture_eV": 0.05, "emission_peak_if_radiative_eV": null, "emission_width_at_300_K_eV": null}}, "ground_state": {"method": "r²SCAN+rVV10", "program": "our DFT code", "energy_above_hull_meV_per_atom": 13, "magnetic_order": "none"}, "notes_on_the_results": {"notes": ["Aligned by the mean electrostatic potential, HSE06's valence-band top lies 0.11 eV below r²SCAN+rVV10's, and its conduction-band bottom 0.08 eV above r²SCAN+rVV10's, whose gap is 0.27 eV with the supercell's settings. These values leave out spin–orbit coupling, which narrows the ground state's gap by 0.08 eV. Unless it is said below, a deep level stays put while those edges move, so its depth changes by that edge's shift.", "No positive state was found to be stable in the gap (though the crossing (+1/0) lies only 0.19 eV inside the valence band).", "At a charge of 0, with three unpaired electrons and 87% of the atoms' spin on one Co, it has 4 Te at 2.54 to 2.68 Å, where Sn had 5 Te at 2.94 to 3.55 Å (of which 1 Te is now 3.84 Å away), and lies 0.8 Å off the site, and one Te atom has moved 0.9 Å towards the defect's site. At a charge of −1, with two unpaired electrons and 94% of the atoms' spin on one Co, it has 4 Te at 2.59 to 2.84 Å, where Sn had 5 Te at 2.94 to 3.55 Å (of which 2 Te are now 4.18 to 4.36 Å away), and lies 0.9 Å off the site.", "At a charge of −3 it or the atoms near it can rearrange, but the best such structure that was found misses being stable by 0.61 eV where it comes nearest: it has 3 Te at 2.46 to 2.75 Å and 3 Sn at 2.48 to 2.67 Å, where Sn had 5 Te at 2.94 to 3.55 Å (of which 2 Te are now 4.51 to 4.67 Å away), and lies 1.8 Å off the site, and one Sn atom has moved 2.7 Å towards the defect's site.", "At a charge of −1 the defect can capture a hole from the valence-band top, which frees 0.29 eV. The atoms then move, by 21.5 amu^½ Å in mass-weighted distance, and give 0.13 eV to phonons, so the emission peaks at 0.17 eV. Of that relaxation, 0.04 eV is the correction for the cell's size, mostly for the ions' polarisation beyond it. The motion and its forces are only those within the cell. By the forces that set off that motion, the phonons' mean energy is 10 meV, and so the Huang–Rhys factor is 13. That makes the band 0.08 eV wide at half its height in the cold, and 0.19 eV at 300 K. The two states' parabolas cross 0.05 eV up, which is the classical barrier to capture without light. Any error in HSE06's gap passes into these energies. Stiff modes rule the phonons' mean energy, and far softer ones the atoms' motion, so that Huang–Rhys factor can't be trusted. This isn't the light of a transition within Co's own d or f shells, which wasn't calculated. By these energies so much of what the capture frees goes to phonons that it would hardly give light, so its peak and width are only for information. In our tests in GaN, this method's emission peaks were 0.15 to 0.9 eV too low.", "The remaining notes are on the crystal's structure and ground state.", "The crystal lies 13 meV per atom above another structure of this formula, a measured one (COD 4031692) in space group Fm-3m.", "In r²SCAN+rVV10, a gap as narrow as this crystal's is often half the real one, or less."]}, "run_times": {"this_property": ["Our DFT code, r²SCAN single point, 2 runs (8 atoms): 8 s (40 k-points) and 15 s (168 k-points) on 4 vCPUs (AMD EPYC).", "Our DFT code, r²SCAN single point with band energies (8 atoms, 100 k-points, bands at 121 k-points): 8 s on 16 vCPUs (AMD EPYC).", "Our DFT code, r²SCAN single point with band energies, 4 runs (8 atoms): from 10 s (72 k-points, bands at 4 k-points) to 14 s (100 k-points, bands at 10 k-points) on 4 vCPUs, summing to 48 s.", "Our DFT code, HSE06 single point with band energies (8 atoms, 72 k-points, bands at 8 k-points): 3.0 min on 16 vCPUs (AMD EPYC).", "Our DFT code, r²SCAN DFPT Γ-point phonons, permittivity and Born charges with their ground state (8 atoms, 168 k-points, further k-points of its own for the field's response): 1.7 min on 16 vCPUs (AMD EPYC).", "pydefect, finite-size charge corrections, 51 runs: 2 to 4 s each on 4 vCPUs, summing to 2.1 min.", "Its runs, timed or not, include those on the perfect crystal, and any on an element, but not those behind its hull of competing phases."]}}